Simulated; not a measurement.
{"material": "amorphous SiO₂/largely crystalline HfO₂ with an oxide layer of 75% Al and 25% Ag", "family": "dipole layers between amorphous silica and largely crystalline hafnia", "design": {"dopant": "Al", "codopant": "Ag", "share": 25}, "added_cations_1e14_per_cm2": {"Ag": 1.81, "Al": 5.44}, "method": "Learned potentials made this structure. NEP89 quenched the two films, and PET-MAD relaxed them, and then, with every mass set to 25 u, melted the middle of the stack at 5000 K, held it at 3200 K for 4.5 ps, cooled it to 1400 K in 9 ps and then to 100 K, and relaxed it. r²SCAN at 500 eV (PAW, Γ point, dipole correction) then relaxed it for up to 12 steps, towards 0.12 eV/Å. Atoms tagged 0 stayed where the potentials put them, and those tagged 2 moved as one body. The undoped stacks' and crystalline oxides' values were calculated beforehand in the DFT code, with the same PAW files. A threshold shift is the vacuum step of a blank, which is the same stack with a layer of HfO₂, less this stack's.", "check_against_measurements": "This method missed its check: for six elements, differences between mean shifts were 0.32 V off, where 0.25 was allowed and predicting no change gives 0.44. That supports a large change's direction, and not its size. The other quantities are unchecked. No measured shift was compared for Ag. Measured with Al alone, in other stacks: +40 mV for each 10¹⁴/cm² (Suarez-Segovia et al., IEEE Electron Device Letters), and +0.12 V for 0.56 nm of its oxide (Zheng et al., IEEE Transactions on Electron Devices, 2022).", "limits": "There is no silicon channel, gate metal or fixed charge, and the layer was put at the interface by hand. The potentials have no explicit long-range electrostatics. PET-MAD's energies favour large dipoles more than r²SCAN's do, so it probably exaggerates differences between layers. The slab's free faces can set its gap. The melt's height is fixed by an assumed volume for each oxide, which the added thickness mostly repeats.", "note": "This is one small glass. Its step scatters from glass to glass by 0.6 to 1.2 V, depending on the layer, so only the mean of many is a prediction. A state's shares are as the DFT code divides it among the atoms, and another division would give other shares.", "zero_of_the_shifts": "The blank only adds HfO₂ to HfO₂, which should shift nothing, yet its vacuum step lies 0.26 ± 0.05 V from that of the stack with no layer, for an unknown cause. So the zero of these shifts is unsure by about that much, and those from the blank were mostly more negative than the measured ones.", "threshold_shift_of_all_cells_V": {"mean": -0.353, "standard_error": 0.078, "cells": 125, "mean_from_the_stack_with_no_layer": -0.095}, "r2SCAN": {"vacuum_step_hafnia_less_silica_eV": -2.589, "slab_gap_eV": 3.32, "highest_filled_state_shares": {"O": 0.43, "Si": 0.01, "Hf": 0.01, "Al": 0.01, "Ag": 0.53}, "lowest_empty_state_shares": {"O": 0.39, "Si": 0.0, "Hf": 0.6, "Al": 0.0, "Ag": 0.01}, "threshold_shift_V": 0.899, "largest_force_left_eV_per_angstrom": 0.061, "dopants": {"Ag": {"effective_coordination_number": 3.82, "oxygen_bond_angstrom": 2.469, "share_of_its_oxygens_on_Si": 0.43, "share_of_its_oxygens_on_Hf": 0.57}, "Al": {"effective_coordination_number": 3.83, "oxygen_bond_angstrom": 1.76, "share_of_its_oxygens_on_Si": 0.32, "share_of_its_oxygens_on_Hf": 0.58}}, "Si_O_Si_bridges": 44, "oxygens_on_one_Si": 8, "O_O_bonds": 0}, "structure_from_the_learned_potentials": {"cell_angstrom": [10.5, 10.5, 29.0], "elements": "O O O O O O O O O Si O O Si Si O Si Si Si O O O O O O O Si O O O O O Si O O O O O O O O O O Si Si Si O Si O O O Si O O O Si Si O O Si Si Si O Si O Si Si O O Si O Si Si O Hf O O O O O O O Hf Hf O O O Hf Hf O Hf O O O Hf Hf O Hf O O O Hf O O O O O O Hf O O O O Hf O O Hf O Hf Hf O O O O Hf O Hf O O O O O Hf O Hf Hf O Hf Hf O Hf O Hf O O O O O O Al O Al O O Ag O Al Al O O Ag Al Al", "tags": "100100010010101110101101110110001101111000110010000000101110111110110000222121121221112121122211111112121211212221111122122112111222221221222122111111111111111111", "positions_angstrom": [[3.156, 2.368, 10.446], [7.977, 2.748, 7.097], [0.426, 9.484, 7.68], [2.564, 10.434, 12.61], [2.584, 2.646, 5.97], [4.185, 0.449, 6.431], [9.515, 9.741, 5.493], [1.59, 5.846, 10.061], [2.039, 4.202, 7.996], [7.746, 1.691, 8.293], [10.498, 9.825, 12.398], [6.371, 1.012, 7.836], [2.59, 1.069, 9.683], [0.568, 9.525, 6.053], [8.416, 5.507, 12.719], [5.32, 5.104, 9.942], [1.644, 6.852, 11.327], [9.56, 9.828, 8.467], [6.46, 10.07, 10.292], [1.297, 8.131, 5.556], [8.662, 6.192, 10.282], [3.793, 0.06, 9.927], [8.597, 4.931, 5.856], [8.548, 8.116, 12.068], [7.498, 2.025, 9.876], [10.328, 2.42, 14.487], [0.085, 3.268, 6.468], [1.176, 9.411, 15.9], [5.619, 6.272, 11.033], [8.351, 9.051, 7.712], [9.152, 0.88, 8.297], [5.559, 10.349, 7.089], [3.724, 2.655, 12.982], [1.705, 8.43, 10.97], [2.138, 6.81, 7.732], [1.27, 0.47, 10.396], [9.497, 9.407, 10.017], [5.633, 1.531, 11.706], [0.998, 2.272, 13.42], [9.245, 4.48, 8.44], [2.243, 1.184, 8.122], [7.773, 6.522, 7.807], [9.103, 6.605, 11.782], [4.593, 7.15, 11.953], [9.147, 3.828, 6.931], [1.614, 5.299, 5.673], [4.379, 2.589, 11.536], [8.038, 7.598, 5.47], [1.598, 0.23, 5.72], [6.657, 4.666, 9.067], [1.607, 3.85, 6.478], [4.051, 5.562, 8.99], [10.165, 6.702, 6.836], [6.602, 9.758, 5.949], [6.946, 0.946, 10.974], [1.216, 6.734, 6.396], [10.448, 6.764, 16.489], [5.068, 7.403, 13.48], [4.999, 9.532, 9.9], [2.69, 1.112, 6.553], [8.33, 4.769, 14.145], [3.07, 6.529, 12.05], [9.108, 9.57, 11.596], [4.561, 8.488, 11.037], [1.423, 9.893, 11.615], [8.066, 5.465, 8.987], [5.04, 3.895, 10.932], [8.155, 0.357, 11.892], [8.619, 6.443, 6.434], [5.19, 9.317, 8.321], [2.451, 5.576, 8.744], [8.099, 9.102, 6.1], [5.553, 3.964, 21.712], [4.083, 7.465, 23.1], [2.788, 2.218, 23.475], [9.408, 9.281, 19.248], [5.23, 9.214, 23.525], [6.995, 5.666, 19.813], [9.634, 5.963, 19.492], [8.082, 3.966, 21.522], [4.203, 9.344, 19.68], [6.67, 5.714, 22.003], [1.419, 2.217, 22.0], [1.6, 2.224, 19.857], [7.647, 7.161, 17.664], [1.905, 7.282, 17.855], [1.42, 9.216, 21.998], [0.574, 5.64, 18.143], [10.481, 2.214, 23.526], [2.827, 0.342, 19.37], [7.042, 3.808, 14.274], [2.788, 9.219, 23.472], [2.786, 5.72, 23.474], [4.083, 0.464, 23.102], [8.334, 3.987, 19.359], [3.793, 10.245, 17.469], [2.974, 3.791, 19.452], [5.346, 5.603, 15.991], [4.072, 1.994, 19.253], [3.055, 0.933, 15.034], [5.449, 9.212, 17.973], [2.833, 7.466, 21.515], [1.676, 9.196, 19.903], [5.228, 5.714, 23.525], [5.371, 8.414, 16.154], [8.037, 5.717, 23.479], [6.918, 2.407, 19.802], [5.672, 2.371, 18.124], [0.303, 3.967, 21.713], [6.902, 9.116, 19.764], [0.304, 7.467, 21.712], [10.481, 9.216, 23.525], [9.334, 7.466, 23.105], [9.262, 0.839, 17.526], [9.388, 2.196, 19.599], [5.975, 5.817, 17.988], [8.126, 5.891, 15.275], [9.811, 10.414, 15.856], [4.082, 3.964, 23.103], [8.083, 0.466, 21.521], [9.738, 4.069, 17.862], [8.039, 2.218, 23.48], [8.084, 7.465, 21.521], [0.268, 2.278, 18.059], [1.963, 5.68, 19.833], [6.67, 2.216, 22.005], [4.734, 7.236, 18.527], [6.55, 0.497, 17.99], [5.131, 2.722, 16.248], [2.833, 0.466, 21.516], [5.555, 0.466, 21.713], [9.336, 0.464, 23.104], [0.304, 0.466, 21.709], [1.418, 5.718, 21.999], [2.975, 7.68, 19.485], [5.23, 2.215, 23.53], [6.671, 9.216, 22.002], [8.231, 0.419, 19.291], [5.557, 7.465, 21.712], [9.333, 3.965, 23.107], [8.039, 9.218, 23.478], [8.423, 7.643, 19.499], [2.83, 3.966, 21.519], [10.48, 5.716, 23.528], [4.678, 4.389, 18.652], [8.738, 8.857, 15.7], [0.222, 6.579, 12.071], [2.879, 7.128, 15.29], [8.713, 7.202, 16.171], [1.589, 0.738, 17.791], [1.52, 7.669, 16.156], [1.777, 3.958, 17.829], [9.289, 1.155, 14.45], [4.482, 9.742, 14.074], [0.485, 2.159, 15.985], [4.612, 7.112, 15.192], [6.111, 4.024, 15.67], [7.028, 3.977, 17.575], [9.665, 3.884, 14.387], [2.929, 3.204, 15.846], [2.453, 0.092, 16.381], [2.529, 1.487, 13.46]]}, "structure_after_r2SCAN": {"cell_angstrom": [10.5, 10.5, 29.0], "elements": "O O O O O O O O O Si O O Si Si O Si Si Si O O O O O O O Si O O O O O Si O O O O O O O O O O Si Si Si O Si O O O Si O O O Si Si O O Si Si Si O Si O Si Si O O Si O Si Si O Hf O O O O O O O Hf Hf O O O Hf Hf O Hf O O O Hf Hf O Hf O O O Hf O O O O O O Hf O O O O Hf O O Hf O Hf Hf O O O O Hf O Hf O O O O O Hf O Hf Hf O Hf Hf O Hf O Hf O O O O O O Al O Al O O Ag O Al Al O O Ag Al Al", "tags": "100100010010101110101101110110001101111000110010000000101110111110110000222121121221112121122211111112121211212221111122122112111222221221222122111111111111111111", "positions_angstrom": [[3.143, 2.37, 10.431], [7.977, 2.748, 7.097], [0.426, 9.484, 7.68], [2.497, 10.504, 12.636], [2.584, 2.646, 5.97], [4.185, 0.449, 6.431], [9.515, 9.741, 5.493], [1.592, 5.864, 10.064], [2.039, 4.202, 7.996], [7.746, 1.691, 8.293], [10.464, 9.853, 12.41], [6.371, 1.012, 7.836], [2.575, 1.066, 9.68], [0.568, 9.525, 6.053], [8.337, 5.582, 12.726], [5.318, 5.108, 9.944], [1.617, 6.867, 11.331], [9.56, 9.828, 8.467], [6.431, 10.08, 10.312], [1.297, 8.131, 5.556], [8.648, 6.207, 10.28], [3.768, 0.048, 9.938], [8.597, 4.931, 5.856], [8.513, 8.151, 12.068], [7.476, 2.03, 9.873], [10.23, 2.549, 14.486], [0.085, 3.268, 6.468], [1.012, 9.57, 15.938], [5.585, 6.258, 11.072], [8.351, 9.051, 7.712], [9.152, 0.88, 8.297], [5.559, 10.349, 7.089], [3.669, 2.696, 12.961], [1.688, 8.454, 11.006], [2.138, 6.81, 7.732], [1.247, 0.489, 10.398], [9.497, 9.408, 10.02], [5.607, 1.542, 11.723], [0.923, 2.385, 13.448], [9.245, 4.48, 8.44], [2.243, 1.184, 8.122], [7.773, 6.522, 7.807], [9.065, 6.641, 11.774], [4.558, 7.16, 11.966], [9.147, 3.828, 6.931], [1.614, 5.299, 5.673], [4.353, 2.599, 11.528], [8.038, 7.598, 5.47], [1.598, 0.23, 5.72], [6.657, 4.666, 9.067], [1.607, 3.85, 6.478], [4.051, 5.562, 8.99], [10.165, 6.702, 6.836], [6.602, 9.758, 5.949], [6.918, 0.963, 10.975], [1.216, 6.734, 6.396], [10.318, 6.932, 16.509], [5.002, 7.464, 13.502], [4.981, 9.53, 9.896], [2.69, 1.112, 6.553], [8.23, 4.885, 14.166], [3.034, 6.544, 12.077], [9.085, 9.596, 11.586], [4.538, 8.479, 11.028], [1.385, 9.922, 11.623], [8.066, 5.465, 8.987], [5.035, 3.887, 10.916], [8.138, 0.384, 11.885], [8.619, 6.443, 6.434], [5.19, 9.317, 8.321], [2.451, 5.576, 8.744], [8.099, 9.102, 6.1], [5.402, 4.145, 21.736], [3.933, 7.646, 23.123], [2.637, 2.399, 23.498], [9.249, 9.45, 19.295], [5.079, 9.396, 23.549], [6.849, 5.848, 19.836], [9.504, 6.148, 19.528], [7.932, 4.147, 21.546], [4.051, 9.534, 19.726], [6.519, 5.896, 22.027], [1.268, 2.399, 22.023], [1.434, 2.408, 19.885], [7.535, 7.29, 17.682], [1.776, 7.45, 17.872], [1.27, 9.398, 22.021], [0.432, 5.814, 18.166], [10.331, 2.396, 23.55], [2.669, 0.514, 19.388], [6.944, 3.928, 14.324], [2.638, 9.4, 23.496], [2.636, 5.902, 23.497], [3.933, 0.646, 23.126], [8.179, 4.167, 19.377], [3.599, 10.332, 17.493], [2.815, 3.966, 19.463], [5.216, 5.737, 16.022], [3.898, 2.166, 19.256], [2.932, 1.058, 15.055], [5.29, 9.384, 18.009], [2.683, 7.648, 21.539], [1.519, 9.376, 19.926], [5.078, 5.895, 23.549], [5.268, 8.494, 16.238], [7.887, 5.898, 23.502], [6.757, 2.596, 19.835], [5.511, 2.551, 18.162], [0.152, 4.148, 21.737], [6.748, 9.28, 19.788], [0.154, 7.648, 21.736], [10.331, 9.397, 23.549], [9.184, 7.647, 23.129], [9.119, 0.976, 17.541], [9.221, 2.358, 19.609], [5.813, 6.011, 18.002], [8.022, 6.023, 15.284], [9.654, 10.559, 15.852], [3.932, 4.145, 23.127], [7.933, 0.647, 21.544], [9.595, 4.242, 17.905], [7.889, 2.399, 23.504], [7.934, 7.646, 21.544], [0.107, 2.442, 18.067], [1.805, 5.859, 19.859], [6.52, 2.398, 22.029], [4.599, 7.408, 18.624], [6.385, 0.675, 18.026], [5.008, 2.896, 16.291], [2.682, 0.648, 21.54], [5.405, 0.648, 21.737], [9.185, 0.646, 23.127], [0.154, 0.647, 21.733], [1.268, 5.899, 22.023], [2.82, 7.863, 19.511], [5.079, 2.396, 23.553], [6.521, 9.397, 22.026], [8.078, 0.587, 19.299], [5.407, 7.646, 21.736], [9.183, 4.147, 23.13], [7.888, 9.4, 23.502], [8.27, 7.805, 19.518], [2.68, 4.148, 21.542], [10.33, 5.898, 23.551], [4.538, 4.565, 18.702], [8.576, 9.009, 15.717], [0.184, 6.598, 12.063], [2.77, 7.321, 15.316], [8.576, 7.351, 16.179], [1.458, 0.931, 17.806], [1.392, 7.835, 16.174], [1.636, 4.136, 17.845], [9.175, 1.298, 14.434], [4.371, 9.819, 13.969], [0.347, 2.306, 16.003], [4.505, 7.243, 15.208], [6.037, 4.175, 15.733], [6.888, 4.156, 17.598], [9.575, 4.016, 14.412], [2.8, 3.345, 15.82], [2.294, 0.248, 16.395], [2.443, 1.574, 13.457]]}, "run_times": ["melt and quench of 2 cells with the learned potential PET-MAD, 64 runs (162 atoms): 2,179 to 6,500 s each on 4 vCPUs (AMD EPYC, Intel Xeon).", "r²SCAN relaxation, 127 runs (162 atoms): 92 to 948 s each on 16 vCPUs (AMD EPYC, Intel Xeon).", "HSE06 single point, 4 runs (162 atoms): 328 to 1,134 s each on 16 vCPUs (AMD EPYC, Intel Xeon)."]}